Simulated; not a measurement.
{"formula": "C26H6F4N4S4", "space_group": "P-1", "property": "electric field gradients and quadrupole couplings", "method": {"name": "r²SCAN+rVV10", "program": "dft", "known_error": "In our tests on 74 crystals, 83 quadrupole couplings of various elements lay typically 10% from the measured ones, and within 25% four times in five, though small ones can be far off."}, "notes": ["The gradients are for atoms at rest. Vzz is the tensor's principal value of largest size. A coupling is the size of eQVzz/h, for the isotope's tabulated quadrupole moment Q (Stone, IAEA, INDC(NDS)-0833, 2021). A site's number counts its element's sites in the structure's order.", "Our tests had no ²H, and no ¹⁴N in a molecule. Where water or a CH₃, NH₃ or NH₄ group turns, a measured coupling is an average, and can be far smaller."], "caution": "Some of these results are doubtful; see the notes after them.", "values": {"sites": {"C1": {"Vzz_1e21_V_per_m2": 3.72, "asymmetry": 0.63}, "C2": {"Vzz_1e21_V_per_m2": 3.85, "asymmetry": 0.56}, "C3": {"Vzz_1e21_V_per_m2": 1.94, "asymmetry": 0.08}, "C4": {"Vzz_1e21_V_per_m2": 1.16, "asymmetry": 0.6}, "C5": {"Vzz_1e21_V_per_m2": -3.06, "asymmetry": 0.09}, "C6": {"Vzz_1e21_V_per_m2": -3.05, "asymmetry": 0.08}, "C7": {"Vzz_1e21_V_per_m2": -2.63, "asymmetry": 0.09}, "C8": {"Vzz_1e21_V_per_m2": 2.01, "asymmetry": 0.54}, "C9": {"Vzz_1e21_V_per_m2": -2.13, "asymmetry": 0.11}, "C10": {"Vzz_1e21_V_per_m2": -1.65, "asymmetry": 0.44}, "C11": {"Vzz_1e21_V_per_m2": 2.05, "asymmetry": 0.4}, "C12": {"Vzz_1e21_V_per_m2": -2.34, "asymmetry": 0.2}, "C13": {"Vzz_1e21_V_per_m2": 2.29, "asymmetry": 0.32}, "H1": {"Vzz_1e21_V_per_m2": 2.92, "asymmetry": 0.07, "isotope": "2H", "quadrupole_coupling_size_MHz": 0.202, "highest_NQR_line_MHz": 0.155}, "H2": {"Vzz_1e21_V_per_m2": 2.9, "asymmetry": 0.05, "isotope": "2H", "quadrupole_coupling_size_MHz": 0.201, "highest_NQR_line_MHz": 0.153}, "H3": {"Vzz_1e21_V_per_m2": 2.79, "asymmetry": 0.09, "isotope": "2H", "quadrupole_coupling_size_MHz": 0.193, "highest_NQR_line_MHz": 0.149}, "N1": {"Vzz_1e21_V_per_m2": -8.03, "asymmetry": 0.18, "Vzz_axis": "towards a neighbouring C", "isotope": "14N", "quadrupole_coupling_size_MHz": 3.97, "highest_NQR_line_MHz": 3.16}, "N2": {"Vzz_1e21_V_per_m2": -8.02, "asymmetry": 0.18, "Vzz_axis": "towards a neighbouring C", "isotope": "14N", "quadrupole_coupling_size_MHz": 3.96, "highest_NQR_line_MHz": 3.15}, "S1": {"Vzz_1e21_V_per_m2": 17.2, "asymmetry": 0.65, "isotope": "33S", "quadrupole_coupling_size_MHz": 28.9, "highest_NQR_line_MHz": 15.4}, "S2": {"Vzz_1e21_V_per_m2": 19.4, "asymmetry": 0.99, "isotope": "33S", "quadrupole_coupling_size_MHz": 32.6, "highest_NQR_line_MHz": 18.8}, "F1": {"Vzz_1e21_V_per_m2": 28.6, "asymmetry": 0.17}, "F2": {"Vzz_1e21_V_per_m2": 28.6, "asymmetry": 0.16}}}, "structure": {"cell": {"a": 7.628, "b": 7.768, "c": 9.337, "alpha": 99.32, "beta": 100.78, "gamma": 94.98}, "sites": [["C", "2i", 0.0256, 0.0551, 0.3708], ["C", "2i", 0.0358, 0.8348, 0.526], ["C", "2i", 0.0656, 0.8832, 0.3907], ["C", "2i", 0.1317, 0.7718, 0.2858], ["C", "2i", 0.1609, 0.8157, 0.1501], ["C", "2i", 0.1843, 0.6052, 0.3044], ["C", "2i", 0.2605, 0.4064, 0.9074], ["C", "2i", 0.2826, 0.2418, 0.9391], ["C", "2i", 0.3486, 0.1395, 0.8267], ["C", "2i", 0.3747, 0.2277, 0.7116], ["C", "2i", 0.4387, 0.1265, 0.5964], ["C", "2i", 0.4645, 0.9556, 0.6307], ["C", "2i", 0.4738, 0.1699, 0.4637], ["H", "2i", 0.2145, 0.5141, 0.9733], ["H", "2i", 0.2513, 0.199, 0.0369], ["H", "2i", 0.4513, 0.2976, 0.4361], ["N", "2i", 0.1906, 0.8384, 0.0369], ["N", "2i", 0.237, 0.4703, 0.3094], ["S", "2i", 0.3193, 0.4384, 0.7437], ["S", "2i", 0.4049, 0.9266, 0.7979], ["F", "2i", 0.0481, 0.1085, 0.2473], ["F", "2i", 0.0695, 0.6769, 0.5519]], "relaxed_in": "r²SCAN+rVV10", "starting_structure": "a measured one from the Crystallography Open Database"}, "ground_state": {"method": "r²SCAN+rVV10", "program": "dft", "energy_above_hull_meV_per_atom": 400, "magnetic_order": "none"}, "notes_on_the_results": {"notes": ["By Löwdin's projections, N1's p orbital along the axis of Vzz holds 1.49 electrons, and the two across it 1.10 each on average; N2's p orbital along the axis of Vzz holds 1.49 electrons, and the two across it 1.10 each on average. These counts move charge from anions to cations, so they compare only between sites with like neighbours, and to about 0.03 electron. In our tests such counts followed large changes of a gradient, but not always those of about 10%.", "Where the asymmetry is near 1, Vzz's sign and axis say little.", "The remaining notes are on the crystal's structure and ground state.", "Its volume ends 6% smaller than in the measured structure from which it began. The calculation leaves out thermal and zero-point expansion.", "In r²SCAN+rVV10, a gap as narrow as this crystal's is often half the real one, or less."]}, "run_times": {"this_property": ["r²SCAN+rVV10 single point with electric field gradients (44 atoms, 75 k-points): 28 s on 16 vCPUs (AMD EPYC).", "r²SCAN+rVV10 single point (44 atoms, 75 k-points): 33 s on 16 vCPUs (AMD EPYC).", "Together these used 16 vCPU-minutes."]}}